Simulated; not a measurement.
{"formula": "CuAuTe2Se2", "space_group": "P2/c", "property": "Mössbauer parameters", "of": {"nucleus": "197Au"}, "method": {"name": "r²SCAN", "program": "dft", "known_error": "Those of linear gold(I) were 11 to 38% too small, and those of square-planar gold(III) up to 1.9 mm/s off, most of all where the measured one is near zero."}, "notes": ["Spin–orbit coupling is left out, which can move the gradients at and beside Au and Te. In our tests it moved some heavy elements' by next to nothing, and Bi's in Bi₂Se₃ by over half.", "The remaining notes are on the crystal's structure and ground state.", "r²SCAN puts Cu's and Ag's filled d levels too high, so such a compound's gap is typically 0.6 to 1.1 eV too narrow, and can close."], "structure": {"cell": {"a": 8.359, "b": 4.434, "c": 9.722, "beta": 124.1}, "sites": [["Cu", "2e", 0, -0.0189, 0.25], ["Au", "2b", 0.5, 0.5, 0], ["Te", "4g", 0.1876, 0.4214, 0.6905], ["Se", "4g", 0.2888, 0.1141, 0.521]], "relaxed_in": "r²SCAN", "starting_structure": "a calculated one, made by putting other elements into a structure from the Materials Project or the Crystallography Open Database and relaxing it with the learned potential PET-OMat"}, "values": {"sites": {"Au": {"isomer_shift_mm_per_s": null, "quadrupole_splitting_mm_per_s": 2.33, "Vzz_1e21_V_per_m2": 21.7, "asymmetry": 0.3, "Vzz_axis": "at 90° to its shortest bond (to Se)"}}}, "ground_state": {"method": "r²SCAN", "program": "dft", "energy_above_hull_meV_per_atom": 51, "magnetic_order": "none"}, "notes_on_the_results": {"notes": ["The parameters are for atoms at rest. Velocities are for the γ ray of 77.3 keV. The splitting has the sign of eQVzz, for the ground level's tabulated quadrupole moment Q of +547 mb (Stone, IAEA, INDC(NDS)-0833, 2021).", "At Au the isomer shift comes out as +1.70 mm/s.", "By Löwdin's projections in the DFT code, Au's d orbitals hold 9.55 electrons, and dxy + dx²−y² − (dxz + dyz)/2 − dz² is −0.29, with z along the axis of Vzz. These counts move charge from anions to cations, so they compare only between sites with like neighbours, and to about 0.03 electron. A positive imbalance makes Vzz more positive, but uneven p orbitals, which aren't counted, often outweigh it.", "The isomer shift is against a source in Pt, from the density at the nucleus by a straight line that is fitted to the measured shifts of 12 sites. It misses those by nearly a fifth of their range, so the shift isn't given as a value."]}, "run_times": {"this_property": ["r²SCAN single point with electric field gradients (12 atoms, 616 k-points): 3.5 min on 16 vCPUs (Intel Xeon).", "r²SCAN single point with electric field gradients on a coarser k-mesh as a check (12 atoms, 300 k-points): 85 s on 4 vCPUs (Intel Xeon).", "r²SCAN single point (12 atoms, 300 k-points): 51 s on 16 vCPUs (AMD EPYC).", "Together these used 75 vCPU-minutes."]}}